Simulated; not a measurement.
{"subject": "a clean grain boundary", "material": "Mo (bcc)", "boundary": "Σ51 (117)[1-10] symmetric tilt boundary", "method": "Plane-wave PAW DFT in our DFT code, at 0 K, without vibrations or spin–orbit coupling. The cell is a periodic bicrystal of 122 atoms, with two equivalent boundaries about 14 Å apart. r²SCAN relaxed its atoms (to 0.01 eV/Å, from a shaken start in place of the program's test for saddles) and its third vector, with the other two held at r²SCAN's bulk lattice. The boundary's energy is the bicrystal's excess over the perfect crystal, on the same k-points in the plane. The work of separation is the energy to part one boundary into two faces in the same repeat, so it has no plastic work and no larger reconstruction. The faces are as the cut leaves them, and may keep part of the boundary. r²SCAN relaxed the faces on a coarser mesh, and their energy is on the bicrystal's. The values in PBEsol and RPBE are single points on r²SCAN's structures, scaled evenly to each method's own bulk volume. The bicrystal's mesh has 56 k-points, a Gaussian smearing of 0.15 eV is extrapolated to none, and the smooth cutoff's middle is 450 eV in r²SCAN, 450 eV in PBEsol and 450 eV in RPBE. The search for lower electronic states was on for these energies.", "search": "Potentials only proposed the structures. 2,371 trials, many with annealing, varied the grains' slide and the boundary's number of atoms, in repeats of up to 2 coincidence cells. Most ran on the learned potential NEP89, and the learned potential PET-MAD ranked the best. The first two searches, which were independent, ended on the same energy. r²SCAN relaxed 6 candidates, and this is the lowest that ended soundly, or the simplest within 0.003 J/m² plus 0.7% of it. The cut is the weakest that the potential found among 107 flat and wavy ones, with the two weakest compared in r²SCAN.", "lab_check": "This sort missed its lab check, of clean boundaries in metals. The median of three of our higher-energy boundaries stood for a polycrystal. The energies were measured hot, and ours are at 0 K. Works of separation are unchecked.", "our_tests": "These are of samples from all our crystals. Of 62 boundaries searched again, about three times as long and from other seeds, 4 fell by 3 to 5% in energy and no other by over 1%. In 30, grains 1.7 times as thick changed the energy by 1.3% on average (at most 6.5%), and the excess volume by 0.03 Å (10% of its mean). Relaxing 13 again, with no symmetry and the program's own tolerances and test for saddles, left 12 within 0.5%, while one grain of the other transformed. On six, VASP's r²SCAN was within 3% of our DFT code's in the work of separation, and in the energy within 4%, or 0.003 J/m² for a twin of 0.02.", "geometry": {"relation": "The upper grain is the lower one turned by 180° about the boundary's normal.", "disorientation_deg": 22.8, "lower_grain's_directions": {"x": "[1-10]", "y": "[77-2]"}, "r²SCAN_lattice_constants_A": [3.151, 3.151, 3.151], "in_series": ["symmetric tilt about [1-10], at 22.8° (the tilt angle, which is 0° on (001))"]}, "boundary_energy_J_m2": {"r²SCAN": 2.12, "PBEsol": 2.089, "RPBE": 1.895}, "work_of_separation_J_m2": {"r²SCAN": 4.74, "PBEsol": 5.01, "RPBE": 4.08}, "agreement": "The methods agree on the sign of the boundary's energy, and span 11% of r²SCAN's value. The methods agree on the sign of the work of separation, and span 20% of r²SCAN's value.", "r²SCAN_form": {"about": "A bond joins atoms within 3.8 Å. An atom is disturbed if its nearest shells, of twelve or more atoms, lie, as a root mean square, over a tenth of the shortest bond from their places in either grain. A hole's radius is the distance from its middle to the nearest nucleus. Counts are for one boundary.", "excess_volume_A3_per_A2": 0.29, "repeat_in_coincidence_cells": 1, "repeat's_area_A2": 70.9, "the_boundary's_plane_is": "a glide plane", "disturbed_atoms_per_nm2": 31.0, "net_bonds_missing_per_nm2": 16.9, "bonds_cut_in_separation_per_nm2": 48.0, "shortest_distances_A": {"bicrystal": {"Mo–Mo": 2.58}, "bulk": {"Mo–Mo": 2.73}}, "roomiest_hole's_radius_A": {"bicrystal": 2.24, "bulk": 1.76}}, "r²SCAN_sites": {"about": "The 12 most disturbed of the boundary's unlike sites, and then the bulk's.", "columns": ["element", "height_over_the_boundary_A", "in_each_repeat", "bonds", "shortest_bond_A", "mean_bond_A", "voronoi_volume_A3", "bader_charge_e"], "rows": [["Mo", 0.69, 2, 11, 2.58, 2.76, 15.0, -0.18], ["Mo", 0.71, 2, 11, 2.59, 2.78, 15.4, -0.18], ["Mo", 1.39, 2, 13, 2.62, 3.06, 19.5, 0.07], ["Mo", 1.34, 2, 13, 2.59, 3.03, 18.8, 0.09], ["Mo", 0.79, 2, 14, 2.72, 2.99, 17.4, -0.02], ["Mo", 0.78, 2, 14, 2.68, 2.96, 16.7, 0.01], ["Mo", 2.06, 2, 13, 2.61, 2.87, 15.7, 0.03], ["Mo", 2.1, 2, 13, 2.62, 2.89, 16.1, 0.03], ["Mo", 0.78, 2, 14, 2.62, 2.9, 15.4, 0.02], ["Mo", 2.95, 2, 13, 2.62, 2.91, 16.3, -0.03], ["Mo", 2.9, 2, 13, 2.61, 2.89, 16.0, -0.04], ["Mo", 2.32, 2, 14, 2.58, 2.91, 15.5, 0.0], ["Mo", "bulk", null, 14, 2.73, 2.91, 15.6, 0.0]]}, "r²SCAN_other_forms": [{"repeat_in_coincidence_cells": 2, "boundary_energy_J_m2": 2.109, "excess_volume_A3_per_A2": 0.25}, {"repeat_in_coincidence_cells": 1, "boundary_energy_J_m2": 2.114, "excess_volume_A3_per_A2": 0.12}], "r²SCAN_structure": {"about": "The relaxed bicrystal, in Cartesian Å. One boundary lies at z = 13.75, and the other at about 0.", "cell": [[4.456, 0.0, 0.0], [-2.228, 15.911, 0.0], [0.0, 0.0, 27.493]], "atoms": ["Mo -1.11 14.90 0.69", "Mo -1.11 8.10 0.71", "Mo 1.11 10.33 0.78", "Mo 3.34 1.22 0.78", "Mo 1.11 3.44 0.79", "Mo -1.11 12.39 1.34", "Mo 3.34 5.56 1.39", "Mo 1.11 14.59 2.06", "Mo 1.11 7.78 2.10", "Mo 1.11 0.98 2.32", "Mo -1.11 10.00 2.46", "Mo 3.34 3.17 2.53", "Mo 1.11 12.12 2.90", "Mo 1.11 5.30 2.95", "Mo -1.11 14.29 3.52", "Mo 3.34 7.46 3.60", "Mo 3.34 0.65 3.83", "Mo 1.11 9.66 4.00", "Mo 1.11 2.86 4.12", "Mo -1.11 11.82 4.50", "Mo 3.34 5.00 4.57", "Mo 1.11 14.00 5.00", "Mo 1.11 7.17 5.10", "Mo 1.11 0.32 5.34", "Mo -1.11 9.35 5.57", "Mo 3.34 2.54 5.70", "Mo 1.11 11.52 6.03", "Mo 1.11 4.71 6.11", "Mo -1.11 13.69 6.52", "Mo 3.34 6.87 6.65", "Mo 3.34 0.00 6.87", "Mo 1.11 9.05 7.09", "Mo 1.11 2.22 7.23", "Mo -1.11 11.21 7.64", "Mo 3.34 4.39 7.71", "Mo 1.11 13.37 8.05", "Mo 1.11 6.56 8.18", "Mo -1.11 15.59 8.40", "Mo -1.11 8.74 8.65", "Mo 3.34 1.91 8.75", "Mo 1.11 10.91 9.18", "Mo 1.11 4.09 9.24", "Mo -1.11 13.05 9.62", "Mo 3.34 6.25 9.75", "Mo 1.11 15.26 9.92", "Mo 1.11 8.45 10.15", "Mo 1.11 1.62 10.22", "Mo -1.11 10.61 10.80", "Mo 3.34 3.79 10.84", "Mo 1.11 12.74 11.22", "Mo 1.11 5.91 11.28", "Mo -1.11 14.93 11.43", "Mo -1.11 8.13 11.65", "Mo 3.34 1.32 11.68", "Mo 1.11 10.35 12.36", "Mo 1.11 3.52 12.41", "Mo -1.11 12.47 12.96", "Mo 1.11 14.69 12.97", "Mo 3.34 5.58 12.97", "Mo 1.11 7.82 13.04", "Mo 1.11 1.02 13.06", "Mo 3.34 1.02 14.44", "Mo 3.34 7.82 14.45", "Mo 1.11 5.58 14.52", "Mo -1.11 14.69 14.53", "Mo 1.11 12.47 14.54", "Mo 3.34 3.52 15.08", "Mo -1.11 10.35 15.14", "Mo 1.11 1.32 15.81", "Mo 1.11 8.13 15.84", "Mo 1.11 14.93 16.06", "Mo 3.34 5.91 16.21", "Mo -1.11 12.74 16.28", "Mo 1.11 3.79 16.65", "Mo 1.11 10.61 16.69", "Mo 3.34 1.62 17.27", "Mo -1.11 8.45 17.35", "Mo -1.11 15.26 17.58", "Mo 1.11 6.25 17.75", "Mo 1.11 13.05 17.87", "Mo 3.34 4.09 18.25", "Mo -1.11 10.91 18.31", "Mo 1.11 1.91 18.74", "Mo 1.11 8.74 18.84", "Mo 1.11 15.59 19.09", "Mo 3.34 6.56 19.32", "Mo -1.11 13.37 19.45", "Mo 1.11 4.39 19.78", "Mo 1.11 11.21 19.85", "Mo 3.34 2.22 20.27", "Mo -1.11 9.05 20.40", "Mo 1.11 0.00 20.62", "Mo 1.11 6.87 20.84", "Mo 1.11 13.69 20.97", "Mo 3.34 4.71 21.39", "Mo -1.11 11.52 21.46", "Mo 1.11 2.54 21.79", "Mo 1.11 9.35 21.92", "Mo 3.34 0.32 22.15", "Mo 3.34 7.17 22.40", "Mo -1.11 14.00 22.50", "Mo 1.11 5.00 22.92", "Mo 1.11 11.82 22.99", "Mo 3.34 2.86 23.37", "Mo -1.11 9.66 23.49", "Mo 1.11 0.65 23.66", "Mo 1.11 7.46 23.89", "Mo 1.11 14.29 23.97", "Mo 3.34 5.30 24.55", "Mo -1.11 12.12 24.59", "Mo 1.11 3.17 24.96", "Mo 1.11 10.00 25.03", "Mo 3.34 0.98 25.18", "Mo 3.34 7.78 25.39", "Mo -1.11 14.59 25.43", "Mo 1.11 5.56 26.10", "Mo 1.11 12.39 26.16", "Mo 3.34 3.44 26.70", "Mo 1.11 1.22 26.71", "Mo -1.11 10.33 26.72", "Mo 1.11 8.10 26.79", "Mo 1.11 14.90 26.80"]}, "run_times": ["search for the boundary's low forms, on the learned potential NEP89 (in LAMMPS) and the learned potential PET-MAD, 2 runs: 1,016 to 1,022 s each on 16 vCPUs (AMD EPYC).", "r²SCAN relaxation of the bulk, in our DFT code (1 atoms): 12 s on 16 vCPUs (AMD EPYC).", "r²SCAN relaxation of one form of the boundary, with single points of it and of the perfect crystal, in our DFT code, 2 runs (236 to 238 atoms): 1,199 to 1,931 s each on 32 vCPUs (AMD EPYC, Intel Xeon).", "r²SCAN relaxation of one form of the boundary, with single points of it and of the perfect crystal, in our DFT code, 4 runs (118 to 122 atoms): 553 to 858 s each on 16 vCPUs (AMD EPYC, Intel Xeon).", "r²SCAN single points of the bicrystal and the perfect crystal, in our DFT code, 3 runs (120 to 236 atoms): 1,191 to 3,007 s each on 32 vCPUs (AMD EPYC, Intel Xeon).", "search for the weakest cut, on the learned potential PET-MAD (122 atoms): 132 s on 16 vCPUs (AMD EPYC).", "r²SCAN relaxation and single point of the cleaved cell, in our DFT code, 2 runs (122 atoms): 3,329 to 3,579 s each on 32 vCPUs (AMD EPYC).", "PBEsol relaxation of the bulk, in our DFT code (1 atoms): 13 s on 16 vCPUs (AMD EPYC).", "PBEsol single points of the bicrystal and the perfect crystal, in our DFT code (122 atoms): 1,370 s on 16 vCPUs (AMD EPYC).", "PBEsol single point of the cleaved cell, in our DFT code (122 atoms): 597 s on 32 vCPUs (AMD EPYC).", "RPBE relaxation of the bulk, in our DFT code (1 atoms): 13 s on 16 vCPUs (AMD EPYC).", "RPBE single points of the bicrystal and the perfect crystal, in our DFT code (122 atoms): 1,449 s on 16 vCPUs (AMD EPYC).", "RPBE single point of the cleaved cell, in our DFT code (122 atoms): 566 s on 32 vCPUs (AMD EPYC).", "r²SCAN single points of the bicrystal and the perfect crystal, in our DFT code, in which at least one calculation stopped for want of memory: 2,414 s on 32 vCPUs (Intel Xeon)."]}